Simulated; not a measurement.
{"formula": "SrNi(CN)4·5H2O", "space_group": "C2/m", "property": "surface energy and band edges", "of": {"face": "(1 1 -2)", "termination": "SrN2H2, with C2N2H3O2 at 0.51 Å beneath it as cut"}, "method": {"name": "r²SCAN+rVV10 on a slab, with HSE06 for the band edges that are marked so", "program": "dft", "known_error": "In our tests on ten faces, ionisation energies were on average 0.4 eV off in HSE06 and 0.8 in r²SCAN, and up to 1.1 and 1.7 too low (MgO), and seven faces' affinities 0.3 and 0.4 eV off on average, and up to 0.9 and 1.2; the surface energy is untested."}, "notes": ["Layers, chains or molecules can stay where the learned potential left them, with forces under the limit, so the outer atoms' moves are unsure.", "The slab is bare and stoichiometric. A learned potential (PET-OMat) chose its cut and starting positions, from which r²SCAN+rVV10 relaxed it, with its middle held. A reconstruction may have been missed.", "The remaining notes are on the crystal's structure and ground state.", "The gap in r²SCAN+rVV10 is typically 20 to 30% too narrow, by our tests."], "caution": "Some of these results are doubtful; see the notes after them.", "structure": {"cell": {"a": 10.313, "b": 15.148, "c": 6.834, "beta": 97.14}, "sites": [["Sr", "4g", 0, 0.3716, 0], ["Ni", "2a", 0, 0, 0], ["Ni", "2c", 0, 0, 0.5], ["C", "4g", 0, 0.1208, 0], ["C", "4h", 0, 0.121, 0.5], ["C", "4i", 0.173, 0, 0.4742], ["C", "4i", 0.1732, 0, 0.9655], ["O", "4i", 0.4934, 0, 0.2514], ["O", "8j", 0.1534, 0.3193, 0.3156], ["O", "8j", 0.188, 0.3232, 0.8021], ["N", "4g", 0, 0.1975, 0], ["N", "4h", 0, 0.1978, 0.5], ["N", "4i", 0.2845, 0, 0.9508], ["N", "4i", 0.2849, 0, 0.4653], ["H", "4i", 0.4165, 0, 0.3229], ["H", "4i", 0.4297, 0, 0.6496], ["H", "8j", 0.1024, 0.2789, 0.3889], ["H", "8j", 0.1902, 0.3619, 0.4124], ["H", "8j", 0.2157, 0.2641, 0.7694], ["H", "8j", 0.2693, 0.3534, 0.8428]], "relaxed_in": "r²SCAN+rVV10", "starting_structure": "a measured one from the Crystallography Open Database", "slab": {"atoms": 300, "thickness_A": 19.6, "surface_cell": {"a": 9.16, "b": 17.81, "gamma": 83.7}}}, "values": {"surface_energy_J_per_m2": 0.29, "ionisation_energy_eV": 6.25, "electron_affinity_eV": 4.13, "ionisation_energy_hse06_eV": 7.48, "electron_affinity_hse06_eV": 3.71, "gap_at_face_eV": 2.12, "tensile_surface_stress_averaged_over_directions_N_per_m": 0.4, "outer_atoms_move_out_from_slab_middle_A": {"N": 0.09, "Sr": -0.94, "H": {"least": -0.72, "greatest": 0.12}}}, "ground_state": {"method": "r²SCAN+rVV10", "program": "dft", "energy_above_hull_meV_per_atom": 178, "magnetic_order": "none"}, "notes_on_the_results": {"notes": ["Relaxing moves H atoms by up to 1.6 Å, so the values are of a face that has rearranged, and may no longer end as it was cut.", "The band edges in HSE06 rest on its gap for the crystal, of 3.77 eV. If this gap lies between the filled and the empty d levels of Ni, HSE06 may overstate it, since in pyrite it sets such levels over 1 eV farther apart than GW does (Zhang and Jiang, 2021, Front. Chem. 9, 747972).", "The cut breaks 3.7 Sr–O (2.60 to 2.63 Å) and 1.2 Sr–N (2.94 Å) bonds per nm², besides 2.5 H···N (1.77 to 1.84 Å) and 1.2 H···O (1.99 Å) hydrogen bonds, for the two new faces together.", "The remaining notes are on the crystal's structure and ground state.", "Its volume ends 5% smaller than in the measured structure from which it began. The calculation leaves out thermal and zero-point expansion."]}, "run_times": {"this_property": ["The learned potential PET-OMat, first guess at the structure, which DFT may not use (50 atoms): 20 s on 4 vCPUs (AMD EPYC).", "The learned potential PET-OMat, screening and relaxations of candidate slabs, 6 runs: from 25 s (at most 128 atoms) to 32 min (at most 200 atoms, 1 face) on 16 vCPUs, summing to 83 min.", "r²SCAN+rVV10 relaxation in a fixed cell, 6 runs (cell with vacuum): from 46 s (100 atoms, 6 k-points, 9 steps) to 6.0 min (300 atoms, 4 k-points, 10 steps) on 16 vCPUs (AMD EPYC), summing to 15 min.", "r²SCAN+rVV10 single point, 17 runs: from 9 s (50 atoms, 24 k-points) to 3.3 min (150 atoms, 36 k-points, cell with vacuum) on 16 vCPUs, summing to 20 min.", "r²SCAN+rVV10 single point with band energies, 5 runs: from 5 s (50 atoms, 24 k-points, bands at 1 k-point) to 5.0 min (300 atoms, 6 k-points, bands at 14 k-points, cell with vacuum) on 16 vCPUs (AMD EPYC), summing to 11 min.", "HSE06 single point (50 atoms, 24 k-points): 22 s on 32 vCPUs (AMD EPYC).", "HSE06 single point, 2 runs (cell with vacuum): 80 s (100 atoms, 4 k-points) and 4.2 min (200 atoms, 2 k-points) on 16 vCPUs (AMD EPYC).", "Together these used 36 vCPU-hours.", "These runs were for 5 cuts of its faces together."]}}